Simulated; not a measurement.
{"formula": "CuInSe2", "space_group": "I-42d", "property": "relaxed structure and ground state", "method": {"name": "BEEF-vdW", "program": "VASP 6.6.1", "in_general": "The crystal is relaxed with density functional theory in VASP, a plane-wave PAW code, using BEEF-vdW, a nonlocal van der Waals functional that was trained on molecules, solids and surfaces, with spin. DFT starts from a learned potential's guess (PET-MAD or PET-OMat) where that lies near the starting structure, and from the starting structure too where the guess goes far. A few collinear magnetic orders are tried wherever a moment survives, and the relaxation keeps the starting symmetry unless such an order lowers it. All this is at 0 K, for perfectly ordered crystals, without zero-point energy, spin–orbit coupling or a Hubbard U. VASP gives the energies, forces and stresses, and our own optimiser moves the atoms and the cell, with the stress corrected for the finite cutoff."}, "structure": {"cell": {"a": 5.925, "c": 11.923}, "sites": [["Cu", "4a", 0, 0, 0], ["In", "4b", 0, 0, 0.5], ["Se", "8d", 0.2214, 0.25, 0.125]], "relaxed_in": "BEEF-vdW", "starting_structure": "a measured one from the Crystallography Open Database", "before_relaxation": {"space_group": "I-42d", "cell": {"a": 5.784, "c": 11.621}, "sites": [["Cu", "4a", 0, 0, 0], ["In", "4b", 0, 0, 0.5], ["Se", "8d", 0.2274, 0.25, 0.125]]}}, "values": {"volume_Å3_per_atom": 26.16, "density_g_per_cm3": 5.34, "formation_energy_eV_per_atom": -0.433, "band_gap_eV": 0.0, "magnetic_order": "none"}, "measured": ["Measured at 293 K: a = 5.784 Å and c = 11.621 Å (Souilah et al., Journal of Solid State Chemistry, 2010; COD 1563481). The relaxed volume is 7.7% larger. In the measured cell, the relaxed fractional coordinates put every atom within 0.04 Å of its measured place."], "notes_on_the_results": {"notes": ["Relaxed CuInSe₂: space group I-42d, 8 atoms in the primitive cell, 26.16 Å³ per atom, 5.34 g/cm³", "Neighbours: Cu has 4 Se at 2.48 Å [CuSe₄ tetrahedron]. In has 4 Se at 2.67 Å [InSe₄ tetrahedron]. Se has 2 Cu at 2.48 Å and 2 In at 2.67 Å.", "Formation energy: −0.433 eV per atom, from fcc Cu (space group Fm-3m), tetragonal In (space group I4/mmm) and trigonal Se (space group P3_121).", "Magnetism: no moments. No lower state came from starting with parallel spins.", "Band gap (BEEF-vdW): none, or under 0.05 eV, as the valence and conduction bands touch or nearly do. They are at most 0.01 eV apart, and the search goes no further. The density of states at the Fermi level, averaged over about 0.1 eV, is under 0.02 per eV per atom."]}, "run_times": {"this_calculation": ["VASP, BEEF-vdW single point, 4 runs (8 atoms): from 26 s (3×3×3 k-mesh, spin-polarised, light settings) to 1.8 min (245 k-points) on 16 vCPUs, summing to 4.6 min.", "The learned potential PET-OMat, finite-difference Hessian to precondition DFT's relaxation (8 atoms): 19 s on 4 vCPUs (AMD EPYC).", "VASP, BEEF-vdW relaxation (8 atoms, 5×5×5 k-mesh, 3 steps): 2.2 min on 16 vCPUs (AMD EPYC).", "VASP, BEEF-vdW single point with band energies (8 atoms, 200 k-points, bands at 278 k-points): 5.8 min on 16 vCPUs (AMD EPYC).", "Together these used 3.4 vCPU-hours."]}}